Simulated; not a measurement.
{"formula": "Na2CdSnS4", "space_group": "I-4", "property": "an insulator's quasiparticle gap, as photoemission measures it", "method": {"name": "G₀W₀, starting from the crystal as relaxed in r²SCAN+rVV10", "program": "dft", "settings": {"start": "r²SCAN"}, "as_run": ["G₀W₀ from r²SCAN, by the DFT code, on the structure that r²SCAN+rVV10 relaxed in the DFT code, with the screening's full dependence on frequency and without spin–orbit coupling or phonons."], "by_quantity": ["band gap, least direct gap: G₀W₀ from r²SCAN"], "in_general": "One step of many-body perturbation theory corrects a starting functional's band edges for screened exchange and correlation. Excitons, phonons and spin–orbit coupling, which usually lower absorption edges, are left out. Started from r²SCAN it averaged 0.1 eV above 24 simple solids' measured gaps, and started from HSE06 0.3, scattering by 0.2. From r²SCAN, shallow filled d levels left gaps too narrow, by 1.4 eV in CuCl and 0.5 in ZnO, probably partly because our basis is incomplete. The DFT code calculates the quasiparticle levels. Our own scripts extrapolate them in plane waves and k-points, interpolate the corrections onto the crystal's denser bands, and for heavy atoms may estimate spin–orbit coupling from its effect in r²SCAN."}, "notes": ["G₀W₀ from r²SCAN, by the DFT code, on the structure that r²SCAN+rVV10 relaxed in the DFT code, with the screening's full dependence on frequency and without spin–orbit coupling or phonons."], "values": {"band_gap_by_G₀W₀_from_r²SCAN_in_eV": 3.6, "least_direct_gap_by_G₀W₀_from_r²SCAN_in_eV": 3.6, "excess_of_the_least_direct_gap_over_the_band_gap_by_G₀W₀_from_r²SCAN_in_eV": 0}, "structure": {"cell": {"a": 6.538, "c": 9.685}, "sites": [["Na", "2a", 0, 0, 0], ["Na", "2c", 0, 0.5, 0.25], ["Cd", "2b", 0, 0, 0.5], ["Sn", "2d", 0, 0.5, 0.75], ["S", "8g", 0.2122, 0.2657, 0.6243]], "relaxed_in": "r²SCAN+rVV10", "starting_structure": "a calculated one from the Materials Project"}, "notes_on_the_results": {"notes": ["Band gap by G₀W₀: 3.60 eV, direct, at Γ.", "In r²SCAN without rVV10, G₀W₀'s two edge states lie 2.42 eV apart. With bare exact exchange in place of r²SCAN's exchange and correlation they would lie 8.8 eV apart, so screening takes back 5.3 eV. The quasiparticles' weights Z are 0.76 at the top and 0.81 at the bottom.", "Convergence: 32 k-points, with the screening and the empty bands cut off at 100 eV, give an unconverged 3.49 eV. Extrapolating the mesh, from 16 and 32 points, changes that by +0.01 eV. Extrapolating the basis, by runs with harder PAW files and cutoffs of up to 260 eV on a coarser mesh, and by a remainder that is fitted to higher cutoffs in small cells, changes it by +0.10 eV. The numerical error is about ±0.06 eV, mostly from the basis.", "Spin–orbit coupling changes r²SCAN's gap by under 0.02 eV."], "on_the_method": {"caveats": ["The numerical error is about ±0.06 eV, mostly from the basis."], "uncertainty_of_the_calculation": {"band gap": "0.06 eV"}}}, "run_times": {"this_calculation": ["G₀W₀@r²SCAN quasiparticle energies with their ground state, 4 runs (8 atoms): from 7 s (4 k-points, 508 bands, 100 eV screening cutoff) to 24 s (16 k-points, 508 bands, 100 eV screening cutoff) on 4 vCPUs (AMD EPYC), summing to 65 s.", "G₀W₀@r²SCAN quasiparticle energies with their ground state, 2 runs (8 atoms): 26 s (32 k-points, 508 bands, 100 eV screening cutoff) and 43 s (4 k-points, 2,013 bands, 260 eV screening cutoff) on 16 vCPUs.", "r²SCAN+rVV10 single point with band energies (8 atoms, 48 k-points, bands at 12 k-points): 9 s on 4 vCPUs (AMD EPYC).", "r²SCAN single point, 2 runs (8 atoms): 8 s (48 k-points) and 17 s (192 k-points) on 4 vCPUs (AMD EPYC).", "r²SCAN single point with band energies, 2 runs (8 atoms, 48 k-points): 14 s (bands at 5 k-points) and 18 s (bands at 109 k-points) on 4 vCPUs (AMD EPYC).", "r²SCAN+SOC single point with band energies (8 atoms, 48 k-points, with a search for the band edges over many further k-points): 20 s on 16 vCPUs (AMD EPYC).", "Together these used 32 vCPU-minutes."]}}